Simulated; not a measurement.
{"formula": "AgCuAl2Se4", "space_group": "I-42m", "property": "point defect", "of": {"defect": "Sr on Ag's site"}, "method": {"name": "r²SCAN supercell at one k-point, searched from several starting structures in PBEsol, corrected for its size, and set against HSE06's band edges", "program": "VASP 6.6.1, with our DFT code for the band edges and the permittivity, and pydefect 0.10.1 for the correction", "known_error": "Twenty donors' levels were 0.15 eV from measured ones on average, but the seven deeper than 0.1 eV were 0.4 off and the worst 1.4; formation energies were 0.5 eV off for Schottky and Frenkel pairs, nearly all in halides, and a like calculation of neutral oxygen vacancies was 0.8 eV off."}, "notes": ["Charges from +1 to −1 were calculated, in a supercell of 48 atoms whose images lie 10.6 Å apart. There, at one mean-value k-point, away from Γ, VASP relaxed nine defect structures with PBEsol, and then, with r²SCAN, the best at each charge that the defect held. A relaxation stops, often at its first step in the second functional, once it is predicted to gain under 4 meV more in the first or 8 meV in the second, and that gain is counted. One that runs out of steps may have up to 50 meV left. The size correction (after Kumagai and Oba) uses a static permittivity of 8.3 to 8.9 by axis.", "Only the nearest neighbours are listed, so longer bonds may be left out.", "The remaining notes are on the crystal's structure and ground state.", "r²SCAN puts Cu's and Ag's filled d levels too high, so such a compound's gap is typically 0.6 to 1.1 eV too narrow, and can close."], "caution": "Some of these results are doubtful; see the notes after them.", "values": {"stable_charges": null, "transition_levels": null, "formation_energy_with_fermi_level_at_valence_band_top_eV": null, "formation_energy_with_fermi_level_in_mid_gap_eV": null}, "structure": {"cell": {"a": 5.595, "c": 11.775}, "sites": [["Ag", "2a", 0, 0, 0], ["Cu", "2b", 0, 0, 0.5], ["Al", "4d", 0, 0.5, 0.25], ["Se", "8i", 0.2346, 0.2346, 0.368]], "relaxed_in": "r²SCAN", "starting_structure": "a calculated one from the Alexandria database"}, "ground_state": {"method": "r²SCAN", "program": "our DFT code", "energy_above_hull_meV_per_atom": 34, "magnetic_order": "none"}, "notes_on_the_results": {"notes": ["The band edges are HSE06's, by our DFT code, 1.7 eV apart. Aligned by the mean electrostatic potential, HSE06's valence-band top lies 0.59 eV below r²SCAN's, and its conduction-band bottom 0.07 eV above r²SCAN's, whose gap is 1.09 eV with the supercell's settings. Unless it is said below, a deep level stays put while those edges move, so its depth changes by that edge's shift.", "The defect's levels aren't settled, since at a charge of −1 the whole cell rearranged. Started from the same rearrangement, the perfect supercell gains nothing that matters in PBEsol, so the rearrangement is the defect's own, and reaches too far for this cell.", "The study goes on without counting those runs of the defect, so none of the numbers below is settled. That leaves no calculated state at a charge of −1, though one there may be stable. It may lie far lower, so any formation energy below may be far too high, and any charge beyond those that were calculated is a guess. As the Fermi level rises through the gap, the defect's charge goes from +1 to 0. (+1/0) is shallow: no deeper state of its electron was found, and a hydrogen-like model with a calculated band mass of 0.17 free-electron masses binds it by roughly 0.031 eV.", "At a charge of +1, it has 4 Se at 2.88 Å, where Ag had 4 Se at 2.61 Å.", "Formation energy, not settled: 2.14 eV with the Fermi level in mid-gap (1.27 eV at the valence-band top and 2.98 eV at the conduction-band bottom), under the conditions of growth that favour the defect most, with chemical potentials, counted from the elements at 0 K, of −4.42 eV for Sr and 0.00 eV for Ag, in equilibrium with elemental Ag, solid AgAlSe₂ from the Materials Project and solid SrAl₂Se₄ from the Materials Project. These energies put the crystal 34 meV per atom above its competing phases of other formulas, so it is taken as level with them, which narrows the chemical potentials' range or fixes them.", "At a charge of −1 at least one starting structure didn't settle, or rearranged the whole cell, and is left out. At a charge of −1 the extra electrons spread widely from each of the search's usual starting structures that settled in PBEsol, whose conduction band lies too low. So three distorted starting structures were relaxed again at a k-point where that band lies 0.24 eV higher. The lowest structure that kept those electrons localised is the best at that charge back at the usual k-point, but its distortion reaches too far for this cell. A DX centre isn't ruled out.", "These further numbers aren't settled. A state at a charge of −1 isn't counted, since the whole cell rearranged. If it is counted, then by r²SCAN's own states, at +1 and −1, the uncounted state at a charge of −1 misses being stable by 0.76 eV."]}, "run_times": {"this_property": ["Our DFT code, r²SCAN single point (8 atoms, 75 k-points): 11 s on 4 vCPUs (Intel Xeon Platinum 8488C).", "Our DFT code, HSE06 single point (8 atoms, 75 k-points): 35 s on 16 vCPUs (Intel Xeon).", "Our DFT code, r²SCAN single point with band energies (8 atoms, 147 k-points, bands at 4 k-points): 12 s on 4 vCPUs (Intel Xeon).", "Our DFT code, r²SCAN DFPT Γ-point phonons, permittivity and Born charges with their ground state (8 atoms, 147 k-points, 8×8×8 k-mesh for the density and further k-points of its own for the field's response): 3.2 min on 4 vCPUs (Intel Xeon 6975P-C).", "pydefect, finite-size charge corrections, 10 runs: 2 to 4 s each on 4 vCPUs (Intel Xeon), summing to 25 s.", "Its runs, timed or not, include those on the perfect crystal, and any on an element, but not those behind its hull of competing phases."]}}